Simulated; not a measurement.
{"formula": "In4Se", "space_group": "I4/m", "property": "orbital make-up of the electronic states", "method": {"name": "r²SCAN+rVV10, with Löwdin's projections of the states", "program": "our DFT code", "known_error": "In our tests on 61 crystals, our DFT code and VASP agreed within 0.05 eV on a centre and 1 point on a share nine times in ten, but another choice of orbitals often changes a share by 10 to 60% of itself, and typically moves a centre by 0.1 eV, or by 0.3 for an early metal's d and 0.7 for a metal's p."}, "notes": ["Our DFT code projects the states on free atoms' orbitals, made orthogonal by Löwdin's method, and our own script averages over energy, so counts and shares are approximate.", "A shell's centre is the mean energy of the middle 80% of its filled states, over all its element's atoms, and its marks are the means around their 10% and 90% points. Its count includes its share of the bonds, so a formally empty shell has one too.", "Energies are from the Fermi level, and states are counted down to −17 eV. A shell may have gaps between its marks, so its centre is a mean and needn't be a level. Weight in a distant band can pull a mark far out, and the centre too.", "Densities of states are of both spins, and are converged to about 5%, except beside narrow peaks and in dips. Those at the Fermi level are averaged over about 0.1 eV, so beside a steep edge they take in its tail.", "The rest of the states lies in shells that aren't named, such as most elements' outer s, or in no orbital, as between the atoms.", "These states are calculated without spin–orbit coupling, which would split In 5p and Se 4p."], "structure": {"cell": {"a": 8.208, "c": 3.774}, "sites": [["In", "8h", 0.2182, 0.4114, 0], ["Se", "2a", 0, 0, 0]], "relaxed_in": "r²SCAN+rVV10", "starting_structure": "a calculated one from the Alexandria database"}, "values": {"filled_shells": {"In 5s": {"electrons_per_atom": 1.4, "centre_eV": -4.49, "lower_mark_eV": -8.0, "upper_mark_eV": -1.3}, "In 5p": {"electrons_per_atom": 1.5, "centre_eV": null, "lower_mark_eV": null, "upper_mark_eV": -0.6}, "Se 4p": {"electrons_per_atom": 4.4, "centre_eV": -3.43, "lower_mark_eV": -6.6, "upper_mark_eV": -1.5}}, "states_at_the_fermi_level_per_eV_per_atom": 0.38, "mean_states_per_eV_per_atom_in_ranges_from_the_fermi_level": {"−1.5 to 0 eV": 0.33, "−0.3 to 0 eV": 0.32, "0 to 0.3 eV": 0.43, "0 to 1.5 eV": 0.45}, "shares_at_the_fermi_level_percent": {"In 5p": 62, "In 5s": 22, "Se 4p": 11, "the rest": 5}, "states_at_the_fermi_level_per_eV_per_atom_of_its_element": {"In 5s": 0.1, "In 5p": 0.29, "Se 4p": 0.21}}, "ground_state": {"method": "r²SCAN+rVV10", "program": "our DFT code", "energy_above_hull_meV_per_atom": 115, "magnetic_order": "none"}, "notes_on_the_results": {"notes": ["Part of In 5p lies far down, among the s bands, which pull its lower mark down to −9.8 eV, and can pull its centre too, which comes out at −4.06 eV, so neither is given as a value.", "Within 1.5 eV of the Fermi level the density of states, per eV and atom and averaged over about 0.1 eV, is highest (0.49) at +1.35 eV. Within 1.5 eV of the Fermi level it is lowest (0.29) at −1.00 eV."]}, "run_times": {"this_property": ["Our DFT code, r²SCAN+rVV10 single point with density of states (5 atoms, 10×10×10 k-mesh, 19×19×19 k-mesh for the density of states): 26 s on 16 vCPUs (AMD EPYC)."]}}